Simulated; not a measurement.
{"formula": "Ba3V2Se8", "space_group": "R-3m", "property": "spin–orbit splittings at the band edges", "method": {"name": "r²SCAN with spin–orbit coupling", "program": "dft", "known_error": "In our tests on 11 semiconductors with no atom heavier than tellurium, r²SCAN's split-off energies were typically 5% under the measured ones (in Carrier and Wei, arXiv:cond-mat/0403409), while its gaps are usually too narrow, and its spin splittings have had only one test against measurement (Sakano et al., arXiv:1205.3005)."}, "notes": ["The bands, and so the gap, were made self-consistent with spin–orbit coupling, with no atom moved.", "The crystal has an inversion, which with time reversal keeps every level twofold, so no band's spins are split.", "Coordinates of k are in the reciprocal axes of the conventional cell."], "caution": "The crystal's structure or ground state is in some doubt; see the notes after the results.", "structure": {"cell": {"a": 6.942, "c": 27.347}, "sites": [["Ba", "3a", 0, 0, 0], ["Ba", "6c", 0, 0, 0.2099], ["V", "6c", 0, 0, 0.4075], ["Se", "6c", 0, 0, 0.3251], ["Se", "18h", 0.1595, 0.8405, 0.1052]], "relaxed_in": "r²SCAN+rVV10", "starting_structure": "a calculated one from the Open Quantum Materials Database"}, "values": {"r²SCAN_gap_without_the_coupling_eV": 0.98, "r²SCAN_gap_with_the_coupling_eV": 0.97, "valence_top_at": "zone-boundary point k = (0, 0, 1.5)", "conduction_bottom_at": "zone-boundary point k = (0.5, 0, 0.5)", "valence_spin_splitting_meV": 0, "valence_spin_splitting_coefficient_α_eV_Å": 0, "conduction_spin_splitting_meV": 0, "conduction_spin_splitting_coefficient_α_eV_Å": 0}, "ground_state": {"method": "r²SCAN+rVV10", "program": "dft", "energy_above_hull_meV_per_atom": 14, "magnetic_order": "none"}, "notes_on_the_results": {"notes": ["Without the coupling, neither edge is a threefold level that lies clear of the other bands, so no split-off energy is given.", "The remaining notes are on the crystal's structure and ground state.", "At its size, the gap in r²SCAN+rVV10 is typically 20 to 40% too narrow, by our tests, and can be under half the real one."]}, "run_times": {"this_property": ["r²SCAN single point, 2 runs (13 atoms): 9 s (25 k-points) and 16 s (108 k-points) on 4 vCPUs (AMD EPYC).", "r²SCAN single point with band energies, 3 runs (13 atoms, 25 k-points): from 11 s (bands at 7 k-points) to 22 s (bands at 40 k-points) on 4 vCPUs (AMD EPYC), summing to 54 s.", "r²SCAN+SOC single point with band energies (13 atoms, 25 k-points, with a search for the band edges over many further k-points): 20 s on 16 vCPUs (AMD EPYC).", "Together these used 11 vCPU-minutes."]}}